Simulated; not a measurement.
{"formula": "BaSr5Ga4", "space_group": "C2/m", "property": "magnetic ground state among collinear orders", "method": {"name": "r²SCAN", "program": "dft", "known_error": "On metals with no moment on V to Ni or in an f shell in our tests, it told rightly whether a magnet has a net moment or is an antiferromagnet in 4 of 7, gave moments to 7 of 18 that have no magnetic order, and made weak magnets' moments several times too large. Its competing phases and elements may have used any of our builds. Put on one zero, their energies agreed within 0.13 meV per atom in nine of ten, but about one magnetic run in fifty ended in another state."}, "notes": ["The polarisation is averaged over about 0.1 eV."], "caution": "Some of these results are doubtful; see the notes after them.", "values": {"magnetic_order": "ferromagnetic", "kind_of_order_is_decided_in_this_method": false, "net_moment_μB_per_formula_unit": 0.67, "magnetisation_T": 0.022, "spin_polarisation_at_fermi_level_percent": 7, "list_of_orders": [{"order": "parallel spins", "energy_meV_per_magnetic_atom": 0}, {"order": "no moments", "energy_meV_per_magnetic_atom": 1.7}]}, "structure": {"cell": {"a": 16.443, "b": 5.413, "c": 8.09, "beta": 92.54}, "sites": [["Ba", "2a", 0, 0, 0], ["Sr", "2c", 0, 0, 0.5], ["Sr", "4i", 0.3319, 0, 0.4914], ["Sr", "4i", 0.3345, 0, 0.9923], ["Ga", "4i", 0.1617, 0, 0.7517], ["Ga", "4i", 0.4893, 0, 0.2676]], "relaxed_in": "r²SCAN", "starting_structure": "a calculated one from the Alexandria database"}, "ground_state": {"method": "r²SCAN", "program": "dft", "energy_above_hull_meV_per_atom": 113}, "notes_on_the_results": {"notes": ["By their coarse meshes of k-points, the list's energies can be several meV off.", "The magnetic order is undecided, since no order with opposed spins was tried. The values are for parallel spins. The moment lies between the atoms. DFT often gives a metal weak moments that the real one lacks, so this one's may not be real.", "This is the lowest state found from two collinear starts. The list's distances and energies, per magnetic atom, are from rougher runs with fewer k-points, on the structure relaxed from parallel spins. With the two compared states relaxed and with the full k-points, the best other state lies 2.2 meV per magnetic atom higher. Most of the moment lies outside the spheres of the atoms that count as magnetic, so these energies aren't couplings between those atoms' spins. The atoms that count as magnetic here are all of the Ba, 4/5 of the Sr and half of the Ga."]}}